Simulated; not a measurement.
{"defect": "a vacancy of O", "place": "1.4 Å into the amorphous GeO₂ from interface 1, Ge(111) under GeO₂", "stack": "GeO₂ on Ge(111)", "series": ["the O vacancy in a stack of GeO₂ on Ge(111), by its depth at interface 1, Ge(111) under GeO₂"], "model": "The clean cell has 187 atoms and is 12.0 × 10.6 Å in the plane. It repeats 16 Å of Ge and 12 Å of amorphous GeO₂, with no vacuum. In the plane the Ge has r²SCAN's lattice constant (a = 5.677 Å). The film is one small, fully bonded network of about 3.7 g/cm³, which stands in for the glass. The channel's atoms with one, two and three bonds to O number 7, 0 and 1 at interface 1, and 7, 0 and 1 at interface 2. The cell is one of 48 networks that were annealed by switching bonds under a model of springs, with four H atoms on chosen sorts of site. The learned potential PET-MAD relaxed the lowest, and r²SCAN chose among eight for a low energy, a clean gap, a small field in the channel and a usual density. The cell was aged until 47 anneals and pushes with PET-MAD proposed nothing that r²SCAN put 0.01 eV lower. r²SCAN then relaxed its atoms and its period. A real interface has many local structures, and this is only one.", "method": "Plane-wave PAW DFT in our DFT code, with waves that fade out about a cutoff of 510 eV and end at 561, the one k-point (¼, ¼, ¼) and 0.01 eV of Gaussian smearing. The meta-GGA r²SCAN and the screened hybrid HSE06 each relaxed all the atoms, at a fixed lattice. The learned potential PET-MAD, which knows no charge, relaxed 48 starts near this site and proposed 16 forms. Rough neutral single points, and then the relaxed states' orbitals, suggested which charges could be stable with the Fermi level between about -1.6 and 1.8 eV on HSE06's scale below. No charge past ±4 was tried, nor past ±2 in a cell that differs from the clean one only by an O atom or an added H. r²SCAN relaxed the likeliest forms, and some that were built by rule, with the charge +2, +1 or 0. In each charge that it held, it also relaxed any new form among the lowest two that another learned potential found from those forms and 32 or more distortions. That search had two rounds, whose starts and forms are counted together, repeats included. The second had more and other distortions, and handed up to twice as many forms to r²SCAN. HSE06 relaxed the lowest of them and further starts, with the charge +2, +1 or 0. Each charge's lowest state was then solved again, in every functional, with a free spin and a search for lower electronic states. A charge counts only if it stays at the defect. Its periodic images are removed by this study's own solution of Komsa and Pasquarello's model, with a Gaussian charge and a fitted dipole between layers of calculated permittivity, lined up at the far atoms. As a check, HSE06 relaxed each state again in a cell of twice the area, without that search. A layer's band edges are calculated apart, in the same functional on a k-mesh, and lined up by the potential at its inner atoms. They are the bulk material's, and lack a thin layer's confinement, though a monolayer's are those of the lone sheet. A crystal's have r²SCAN's shift from spin–orbit coupling, which nothing else has, and a glass's lie in the tails of its bands. No energy has vibrations or temperature.", "known_errors": "Against 10 measured levels of dangling bonds at Si and SiC under SiO₂, HSE06 was 0.58 eV off on average (28% of the gap). That failed our check, as it did no better between like cases than predicting no change. On Si its +1/0 levels were on average 0.31 eV too low (28%), and its 0/−1 levels 0.13 eV too high (12%). On SiC those of a C adatom over a second-layer C, which may not be the measured centre, were 2.01 eV too high (62%). Against 46 measured levels of main-group defects in bulk crystals, placed in the middle of such stacks' channels, HSE06 gave a value for 43, and was 0.13 eV off on average (7% of the gap). That missed our marks, but beat predicting no change between like cases. Against 24 measured levels of transition metals placed likewise, HSE06 was 0.18 eV off on average (13% of the gap). That passed our check. Against 9 measured levels in insulators, which are less surely assigned, HSE06 gave a value for 7, and was 0.54 eV off on average (8% of the insulator's calculated gap), mostly too low. That missed our marks, but beat predicting no change between like cases. Against 36 measured valence offsets at insulators, HSE06 was 0.73 eV off on average (36% of their size), mostly too low. That missed our marks, but beat predicting no change between like cases. HSE06's isotropic hyperfine couplings were a median of 22% from 9 measured ones. That missed our marks, but beat predicting no change between like cases. This stack's HSE06 barrier for holes from Ge into amorphous GeO₂, as a mean over its interfaces, is 0.59 eV (15%) under the median of 3 laboratories' measurements, which span 0.9 eV. A 4×4 k-mesh moved r²SCAN's formation energies of seven defects by up to 0.03 eV (about 1%) in a stack on Si that is 12 Å wide, and a Si vacancy's by 0.18 eV (about 5%) in one of 11 Å. The search for forms had one round unless the method says two, and it can miss a lower one, above all in a glass. After one round, a harder search put some charge over 0.1 eV lower in r²SCAN in 18 of 70 random defects, by 0.55 eV on average (19% of those formation energies) and up to 1.3. After two, a third round did so in 8 of 50 others, by 0.47 eV on average (23% of those formation energies) and up to 1.0. A state with fewer than two unpaired electrons had our DFT code's light search for lower electronic states, and its standard one lowered none of 180 such states. In 139 defects, VASP's r²SCAN levels on the same structures differed by 0.02 eV on average (0.8% of the first layer's HSE06 gap).", "notes": ["A cell of twice the area moves HSE06's energy of charge +1 by -0.15 eV, so the values aren't converged to better than that.", "The defect may have further levels in its own layer's wider gap, since a charge whose orbital lies in the bands of Ge can't be kept on it here.", "At a level outside the gap of Ge, one of the two charges would in time give its carrier to those bands. It stays at the defect here, since this thin cell's gap is wider or its own atoms hold it."], "conventions": "Edges, levels and orbitals count from each functional's own valence edge of Ge, where that layer comes nearest to the defect. A formation energy has the Fermi level there, and exchanges atoms with O₂ molecules. Atoms keep their numbers in the clean stack. The near atoms' places count from the defect's centre, with z across the layers. Each is at its periodic image nearest that, so a bond may cross the cell's edge. An IAO charge is an atom's charge in our DFT code's intrinsic atomic orbitals. A distortion includes any shift of whole layers against each other, which so small a cell can exaggerate.", "the_site_in_the_clean_stack_in_HSE06": {"atoms": [{"atom": "O145", "bonds_angstrom": ["Ge 1.731", "Ge 1.749"], "bond_angles_degrees": [139.1], "iao_charge": -0.86}], "distances_between_its_neighbours_angstrom": [3.26]}, "band_edges_eV": {"HSE06": {"Ge": {"valence": 0.0, "conduction": 0.67}, "amorphous GeO₂": {"valence": -3.34, "conduction": 1.85}}, "HISS": {"Ge": {"valence": 0.0, "conduction": 0.93}, "amorphous GeO₂": {"valence": -3.84, "conduction": 2.44}}, "TASK": {"Ge": {"valence": 0.0, "conduction": 0.73}, "amorphous GeO₂": {"valence": -2.93, "conduction": 2.3}}, "r²SCAN": {"Ge": {"valence": 0.0, "conduction": 0.26}, "amorphous GeO₂": {"valence": -2.67, "conduction": 1.26}}, "G₀W₀ from HSE06, in the bulk crystal, on HSE06's scale, with no like correction to the defect's levels": {"known_error": "G₀W₀'s edges aren't shown to be better than the hybrids'.", "Ge": {"valence": -0.51, "conduction": 0.27}}}, "lowest held charges as the Fermi level rises through the gap of Ge": {"HSE06": ["0"], "HISS": ["0"], "TASK": ["0"], "r²SCAN": ["0"]}, "charge_transition_levels": [{"charges": "+2/+1", "eV": {"HSE06": -0.14, "HISS": -0.06, "TASK": -0.54, "r²SCAN": -0.46}, "against Ge": {"under the valence edge": ["HSE06", "HISS", "TASK", "r²SCAN"]}, "in_HSE06": {"both_charges_can_be_the_lowest": false, "mass_weighted_distortion_angstrom_root_u": 13.7, "note": "The two charges differ in their bonds, so the distortion and any relaxation energy include that rebonding, which may have a barrier.", "from the edges of Ge, eV": {"over_valence": -0.14, "under_conduction": 0.81}, "from the edges of amorphous GeO₂, eV": {"over_valence": 3.2, "under_conduction": 1.99}, "eV in a cell of twice the area": -0.2}}, {"charges": "+2/0", "eV": {"HSE06": -0.83, "HISS": -0.74, "TASK": -1.18, "r²SCAN": -1.05}, "against Ge": {"under the valence edge": ["HSE06", "HISS", "TASK", "r²SCAN"]}, "in_HSE06": {"both_charges_can_be_the_lowest": true, "mass_weighted_distortion_angstrom_root_u": 22.6, "note": "The two charges differ in their bonds, so the distortion and any relaxation energy include that rebonding, which may have a barrier.", "from the edges of Ge, eV": {"over_valence": -0.83, "under_conduction": 1.49}, "from the edges of amorphous GeO₂, eV": {"over_valence": 2.51, "under_conduction": 2.67}, "eV in a cell of twice the area": -0.78}}, {"charges": "+1/0", "eV": {"HSE06": -1.52, "HISS": -1.43, "TASK": -1.83, "r²SCAN": -1.65}, "against Ge": {"under the valence edge": ["HSE06", "HISS", "TASK", "r²SCAN"]}, "in_HSE06": {"both_charges_can_be_the_lowest": false, "note": "The two charges differ in their bonds, so the distortion and any relaxation energy include that rebonding, which may have a barrier.", "from the edges of Ge, eV": {"over_valence": -1.52, "under_conduction": 2.18}, "from the edges of amorphous GeO₂, eV": {"over_valence": 1.82, "under_conduction": 3.36}, "at the fixed atoms of charge +1": {"vertical_level_eV": 0.8, "relaxation_energy_eV": 2.32}, "eV in a cell of twice the area": -1.37}}], "U = E(q+1) + E(q−1) − 2E(q), in eV, by q": {"+1": {"HSE06": -1.38, "HISS": -1.38, "TASK": -1.29, "r²SCAN": -1.19}}, "charge_states": [{"charge": "+2", "formation_energy_eV": {"HSE06": 4.65, "HISS": 4.81, "r²SCAN": 5.19}, "in_HSE06": {"net_spin_moment_mu_B": 0, "atoms": [{"atom": "Ge110", "bonds_angstrom": {"O178": 1.695, "O148": 1.72, "O128": 1.748, "O170": 1.94}, "bond_angles_degrees": [85.4, 100.4, 113.0, 114.7, 117.6, 120.1], "iao_charge": 1.64, "iao_charge_in_the_clean_stack": 1.64}, {"atom": "Ge114", "bonds_angstrom": {"O165": 1.7, "O168": 1.719, "O182": 1.725, "O150": 1.933}, "bond_angles_degrees": [101.2, 104.4, 108.1, 110.3, 114.4, 117.3], "iao_charge": 1.64, "iao_charge_in_the_clean_stack": 1.66}], "distances_across_the_defect_angstrom": {"Ge110–Ge114": 5.38}, "new_bonds_angstrom": {"Ge110–O170": 1.94, "Ge114–O150": 1.93}, "largest_move_of_a_host_atom_angstrom": {"within 5 Å": 1.31, "beyond": 0.87}, "included_correction_for_periodic_images_eV": 0.42, "near_atoms_angstrom": {"O160": [-0.41, -2.43, -0.46], "O168": [-1.92, 1.63, -0.65], "Ge110": [2.52, -0.13, 0.8], "O178": [2.43, 0.9, -0.54], "O148": [2.23, -1.82, 0.61], "O128": [1.83, 0.57, 2.24], "Ge114": [-2.69, 1.24, 0.84], "O182": [-1.72, 1.27, 2.26], "O149": [-0.6, -2.3, 2.32], "Ge84": [-0.07, -2.47, -2.23], "Ge85": [-1.93, 1.2, -2.43], "Ge88": [2.15, 0.99, -2.37], "Ge106": [-1.22, -3.12, 0.91], "O161": [0.15, 3.16, 1.65], "O165": [-3.56, -0.22, 0.82], "Ge75": [-1.93, -1.17, -3.16], "Ge76": [2.02, -1.33, -3.1], "O170": [4.18, -0.17, 1.8], "O150": [-3.88, 2.73, 1.17]}}, "change of HSE06's formation energy in a cell of twice the area, eV": -0.1}, {"charge": "+1", "formation_energy_eV": {"HSE06": 4.51, "HISS": 4.76, "r²SCAN": 4.74}, "in_HSE06": {"net_spin_moment_mu_B": 1, "atoms": [{"atom": "Ge110", "bonds_angstrom": {"O128": 1.762, "O148": 1.777, "O178": 1.782}, "bond_angles_degrees": [104.5, 107.5, 108.8], "iao_charge": 1.23, "iao_charge_in_the_clean_stack": 1.64}, {"atom": "Ge114", "bonds_angstrom": {"O165": 1.699, "O168": 1.727, "O182": 1.729, "O150": 1.933}, "bond_angles_degrees": [100.4, 101.3, 103.9, 109.4, 119.8, 123.0], "iao_charge": 1.63, "iao_charge_in_the_clean_stack": 1.66}], "distances_across_the_defect_angstrom": {"Ge110–Ge114": 4.24}, "new_bonds_angstrom": {"Ge114–O150": 1.93}, "largest_move_of_a_host_atom_angstrom": {"within 5 Å": 1.2, "beyond": 0.36}, "hirshfeld_spins": {"Ge110": 0.55, "O178": 0.15, "O148": 0.08}, "hyperfine_couplings_MHz": [{"atom": "Ge110", "isotope": "Ge-73", "isotropic": -620.2, "principal_values": [-662.3, -599.9, -598.5]}, {"atom": "O128", "isotope": "O-17", "isotropic": -93.1, "principal_values": [-112.0, -83.9, -83.3]}, {"atom": "O178", "isotope": "O-17", "isotropic": -55.5, "principal_values": [-110.7, -28.6, -27.0]}, {"atom": "O148", "isotope": "O-17", "isotropic": -57.2, "principal_values": [-87.7, -42.3, -41.6]}], "localised_orbitals": [{"eV": 0.62, "spin": "down", "filling": 0.0, "share_on_the_near_atoms": 0.78, "largest_shares": {"Ge110": 0.4, "O178": 0.13, "O148": 0.07}}], "included_correction_for_periodic_images_eV": 0.11, "near_atoms_angstrom": {"Ge110": [1.42, -0.13, 0.67], "O178": [2.11, 1.0, -0.52], "O160": [-0.3, -2.56, -0.45], "O168": [-1.9, 1.95, -0.76], "O148": [2.32, -1.66, 0.54], "O128": [1.78, 0.46, 2.29], "O182": [-1.62, 1.25, 2.13], "Ge114": [-2.57, 1.3, 0.69], "O165": [-3.01, -0.29, 0.25], "Ge88": [2.05, 1.04, -2.31], "O149": [-0.44, -2.34, 2.3], "Ge84": [-0.07, -2.47, -2.24], "Ge85": [-1.94, 1.27, -2.46], "Ge106": [-1.1, -3.2, 0.94], "O161": [0.16, 3.26, 1.66], "Ge75": [-1.98, -1.15, -3.07], "Ge76": [2.0, -1.29, -3.06], "O150": [-3.86, 2.66, 1.15]}}, "change of HSE06's formation energy in a cell of twice the area, eV": -0.15, "higher_forms_without_the_electronic_search": {"r²SCAN": [{"eV_higher": 0.3, "net_spin_moment_mu_B": 1, "new_bonds_angstrom": {"Ge114–O150": 1.96}}, {"eV_higher": 0.53, "net_spin_moment_mu_B": 1, "new_bonds_angstrom": {"Ge110–O170": 1.93}}]}}, {"charge": "0", "formation_energy_eV": {"HSE06": 2.99, "HISS": 3.32, "r²SCAN": 3.09}, "in_HSE06": {"net_spin_moment_mu_B": 0, "atoms": [{"atom": "Ge110", "bonds_angstrom": {"O128": 1.755, "O178": 1.765, "O148": 1.768, "Ge114": 2.509}, "bond_angles_degrees": [104.0, 104.3, 104.3, 107.1, 108.1, 128.0], "iao_charge": 1.22, "iao_charge_in_the_clean_stack": 1.64}, {"atom": "Ge114", "bonds_angstrom": {"O165": 1.734, "O182": 1.752, "O168": 1.767, "Ge110": 2.509}, "bond_angles_degrees": [99.6, 103.0, 108.8, 109.0, 112.6, 124.0], "iao_charge": 1.28, "iao_charge_in_the_clean_stack": 1.66}], "distances_across_the_defect_angstrom": {"Ge110–Ge114": 2.51}, "new_bonds_angstrom": {"Ge110–Ge114": 2.51}, "largest_move_of_a_host_atom_angstrom": {"within 5 Å": 0.43, "beyond": 0.22}, "included_correction_for_periodic_images_eV": 0.0, "near_atoms_angstrom": {"Ge110": [1.24, -0.02, 0.65], "Ge114": [-1.23, 0.44, 0.61], "O178": [1.99, 1.02, -0.55], "O168": [-1.57, 1.57, -0.71], "O165": [-2.43, -0.76, 0.28], "O148": [2.06, -1.58, 0.45], "O160": [-0.34, -2.78, -0.48], "O128": [1.75, 0.53, 2.24], "O182": [-1.53, 1.14, 2.18], "Ge85": [-1.85, 1.14, -2.43], "Ge88": [2.05, 1.01, -2.33], "O149": [-0.48, -2.42, 2.27], "Ge84": [-0.07, -2.58, -2.24], "Ge106": [-1.11, -3.4, 0.95], "O161": [0.03, 3.37, 1.66], "Ge75": [-1.96, -1.24, -3.08], "Ge76": [2.0, -1.34, -3.04]}}, "change of HSE06's formation energy in a cell of twice the area, eV": -0.01, "higher_forms_without_the_electronic_search": {"r²SCAN": [{"eV_higher": 1.34, "net_spin_moment_mu_B": 0, "new_bonds_angstrom": {"Ge114–O150": 1.97}}]}}], "to_add_to_HSE06's_formation_energies_eV": {"with O from amorphous GeO₂ that is in equilibrium with the element Ge": -2.42}, "agreement_of_the_functionals": {"formation_energies_of_one_sign": "3 of 3"}, "run_times": ["r²SCAN relaxation in our DFT code, 10 runs (186 to 187 atoms): 116 to 1,081 s each on 16 vCPUs (AMD EPYC, Intel Xeon, Intel Xeon 6975P-C).", "search of the defect's forms with the learned potential PET-MAD, 2 runs (186 atoms): 196 to 256 s each on 16 vCPUs (AMD EPYC).", "r²SCAN single point with a search for lower states in our DFT code (187 atoms): 158 s on 16 vCPUs (AMD EPYC).", "r²SCAN rough single points on the proposed forms in our DFT code, 2 runs (186 atoms): 105 to 166 s each on 16 vCPUs (AMD EPYC, Intel Xeon).", "relaxations with a learned potential, and not DFT, 6 runs (186 atoms): 3 to 9 s each on one shared H100.", "r²SCAN relaxation in our DFT code, 6 runs (186 to 187 atoms): 13 to 34 s each on one H100.", "r²SCAN single point with a search for lower states in our DFT code, 3 runs (186 atoms): 12 to 16 s each on one H100.", "HSE06 relaxation in our DFT code (187 atoms): 456 s on 16 vCPUs (AMD EPYC).", "HSE06 single point with a search for lower states in our DFT code, 5 runs (186 to 187 atoms): 40 to 91 s each on one H100.", "HSE06 relaxation in our DFT code, 6 runs (186 to 373 atoms): 19 to 142 s each on one H100.", "HISS single point with a search for lower states in our DFT code, 3 runs (186 atoms): 56 to 69 s each on one H100.", "HISS single point with a search for lower states in our DFT code (187 atoms): 71 s on one H200.", "TASK single point with a search for lower states in our DFT code, 3 runs (186 atoms): 13 to 18 s each on one H100.", "TASK single point with a search for lower states in our DFT code (187 atoms): 157 s on 16 vCPUs (AMD EPYC).", "HSE06 relaxation in our DFT code (374 atoms): 2,540 s on 60 vCPUs (Intel Xeon)."]}